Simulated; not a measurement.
{"formula": "PdSnS", "space_group": "P2_13", "property": "relaxed structure and formation energy", "method": {"name": "r²SCAN", "program": "dft", "known_error": "On compounds other than oxides and halides in our tests, it missed measured formation enthalpies by 0.06 eV per atom and volumes by 1.6% on average. Its competing phases and elements may have used any of our builds. Put on one zero, their energies agreed within 0.13 meV per atom in nine of ten, but about one magnetic run in fifty ended in another state."}, "notes": ["A learned potential took the relaxation's first steps, and DFT finished it. No distortion of lower symmetry was looked for, except any that an order of spins or orbitals brings, so the crystal may be unstable against one.", "The values with spin–orbit coupling rest on a further run, with no atom moved. All the others leave it out.", "The hull is built from a list of measured and predicted phases of these elements, in the same method. Most of those were relaxed by a learned potential and then loosely by DFT, which in a few left the potential's cell as it was.", "In our tests the cohesive energies of 22 transition metals missed by 0.4 eV per atom on average, and a compound carries its elements' errors in proportion."], "caution": "Some of these results are doubtful; see the notes after them.", "structure": {"cell": {"a": 6.172}, "sites": [["Pd", "4a", 0.0109, 0.0109, 0.0109], ["Sn", "4a", 0.3845, 0.3845, 0.3845], ["S", "4a", 0.6215, 0.6215, 0.6215]], "relaxed_in": "r²SCAN", "before_relaxation": {"source": "a calculated one, made by putting other elements into a structure from the Materials Project or the Crystallography Open Database and relaxing it with the learned potential PET-OMat", "space_group": "P2_13", "cell": {"a": 6.214}, "sites": [["Pd", "4a", 0.0125, 0.0125, 0.0125], ["Sn", "4a", 0.3829, 0.3829, 0.3829], ["S", "4a", 0.6213, 0.6213, 0.6213]]}}, "values": {"formation_energy_eV_per_atom": -0.538, "energy_above_hull_meV_per_atom": 0, "cohesive_energy_eV_per_atom": 3.98, "band_gap_eV": 0.21, "gap_is_direct": false, "least_direct_gap_eV": 0.55, "density_g_per_cm3": 7.26, "volume_Å3_per_atom": 19.6, "magnetic_order": "none", "formation_energy_with_spin_orbit_eV_per_atom": -0.534, "band_gap_with_spin_orbit_eV": 0.18, "least_direct_gap_with_spin_orbit_eV": 0.54, "dimensions_of_bonding": 3, "is_polar": false, "nearest_neighbours_Å": {"Pd–S": 2.51, "Sn–S": 2.53}, "neighbours": {"Pd": "3 S at 2.51 Å and 3 Sn at 2.64 Å", "Sn": "1 S at 2.53 Å and 3 Pd at 2.64 Å [6 more S at 3.45 to 3.52 Å]", "S": "3 Pd at 2.51 Å and 1 Sn at 2.53 Å"}, "shortest_distances_of_other_pairs_Å": {"Sn–Sn": 3.78}, "lowest_mixture_of_other_formulas": [{"formula": "Pd2Sn", "space_group": "Pnma", "share_of_atoms": 0.5, "formation_energy_eV_per_atom": -0.528, "structure_is_from": "the Materials Project"}, {"formula": "SnS2", "space_group": "P-3m1", "share_of_atoms": 0.5, "formation_energy_eV_per_atom": -0.492, "structure_is_from": "the Materials Project"}], "energy_above_that_mixture_meV_per_atom": -28}, "notes_on_the_results": {"notes": ["With a gap as narrow as this crystal's, r²SCAN can put the wrong valley lowest, as it does in Ge.", "Through its 3 S, Pd shares corners with 6 Pd (Pd–S–Pd 117°). That count leaves out Sn.", "The formation energy is relative to fcc Pd (ferromagnetic in r²SCAN, unlike the real metal; the moments lower that metal by about 10 meV per Pd atom), grey Sn and orthorhombic S₈.", "Learned potentials relaxed some other structures of this formula and put them higher, and DFT didn't calculate them, so one may still be lower. The nearest is in space group Pbca, and is estimated to lie about 20 meV per atom higher.", "The relaxed crystal is itself among the listed phases, one built by analogy with a form of PtSnS.", "No moments survive from a start with parallel spins.", "The band gap is indirect, from a point near k = (0.39, 0, 0.33) to a point near k = (0.14, 0, 0). The least direct gap lies at a point near k = (0.2, 0, 0). Here k is in the reciprocal axes of the conventional cell.", "In r²SCAN, a gap as narrow as this crystal's is often half the real one, or less."]}, "run_times": {"relaxation_and_ground_state": ["The learned potential PET-MAD, first guess at the structure, which DFT may not use (12 atoms): 13 s on 4 vCPUs (AMD EPYC).", "r²SCAN single point, 5 runs (12 atoms): from 7 s (54 k-points) to 14 s (250 k-points) on 4 vCPUs, summing to 49 s.", "r²SCAN single point (12 atoms, 256 k-points): 4 s on 16 vCPUs (AMD EPYC).", "r²SCAN relaxation (12 atoms, 5×5×5 k-mesh, 5 steps): 24 s on 4 vCPUs (Intel Xeon Platinum 8259CL).", "r²SCAN single point with band energies, 2 runs (12 atoms, 5×5×5 k-mesh): 7 s (bands at 10 k-points) and 15 s (bands at 37 k-points) on 4 vCPUs (Intel Xeon 6975P-C).", "r²SCAN single point with band energies (12 atoms, 5×5×5 k-mesh, bands at 34 k-points): 7 s on 16 vCPUs (AMD EPYC).", "r²SCAN+SOC single point with band energies (12 atoms, 54 k-points, bands at 12 k-points): 37 s on 4 vCPUs (AMD EPYC).", "Together these used 13 vCPU-minutes."]}}